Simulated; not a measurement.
{"formula": "KCr3S3", "space_group": "P6_3/m", "property": "refractive index and optical absorption", "method": {"name": "r²SCAN by independent particles, moved to HSE06's gap, without excitons, local fields, phonons or spin–orbit coupling", "program": "dft", "known_error": "We have no test on magnets, and in our tests on 54 other crystals with direct gaps over 1.2 eV, it missed the refractive index measured below the gap by 3% on average."}, "notes": ["In a magnet one shift for all transitions is crude, and those within an ion's own shell, which colour many such crystals, are missing.", "HSE06 can open a false gap in a magnetic chalcogenide, pnictide or intermetallic compound of V, Cr, Fe, Co or Ni that is really a metal, or make a real gap far too wide: in one of our tests three times the measured one.", "The onsets share the error of HSE06's gap. In our tests on 44 magnetic insulators of 3d metals, HSE06 missed the measured gap, mostly an edge of absorption, by 0.7 eV on average, and was usually too wide.", "The remaining notes are on the crystal's structure and ground state.", "r²SCAN can choose the wrong magnetic order, or give one to a crystal that really has none.", "r²SCAN puts the magnetic metals Cr, Fe and Co too low in energy beside many of their compounds, so this crystal's energy above the hull may be too high."], "caution": "The crystal's structure or ground state is in some doubt; see the notes after the results.", "structure": {"cell": {"a": 8.765, "c": 4.37}, "sites": [["K", "2c", "1/3", "2/3", 0.25], ["Cr", "6h", 0.0349, 0.2108, 0.25], ["S", "6h", 0.3399, 0.2823, 0.25]], "relaxed_in": "r²SCAN", "starting_structure": "a guess, made by putting other elements into another crystal's structure, and relaxing or resizing it with learned potentials"}, "values": {"refractive_index_at_long_wavelengths": 2.64, "electronic_permittivity": 7.03, "refractive_index_at_589_nm": 3.29, "refractive_index_at_589_nm_by_polarisation": {"across c": 2.64, "along c": 4.61}, "birefringence_at_long_wavelengths": 0.44, "birefringence_at_589_nm": 1.976, "abbe_number": null, "onset_of_direct_absorption_at_1_per_μm_eV": 1.88, "onset_above_band_gap_eV": 0.01, "onset_of_direct_absorption_at_10_per_μm_eV": 2.13, "direct_absorption_at_589_nm_per_μm": 7.6, "efficiency_of_an_ideal_solar_cell_0.5_μm_thick_by_direct_absorption_percent": 25.4}, "ground_state": {"method": "r²SCAN", "program": "dft", "energy_above_hull_meV_per_atom": 9, "magnetic_order": "antiferromagnetic"}, "notes_on_the_results": {"notes": ["Every transition is moved up by 0.87 eV, which makes the least direct gap 1.88 eV, as in HSE06. That is also its band gap, to within 0.02 eV.", "The transition across r²SCAN's least direct gap, at M, is weak: its Kane energy 2|p|²/m is 0.12 eV, as a mean over polarisations (0.17 across c and 0.00 along c). The first transition at that point whose mean Kane energy is 1 eV or more lies 2.13 eV higher.", "Some polarisation reaches 1 per μm at 1.88 eV, and at 2.09 eV all of them do, a spread of 0.21 eV. By axis, it is first reached at 1.88 eV across c and 2.09 eV along c.", "Up to 9 eV, the mean ε₂, smoothed by 0.1 eV, has 6 peaks, of which the lowest in energy and the most prominent are 5.0 at 2.3 eV, 9.1 at 3.1 eV, 6.7 at 4.0 eV and 6.8 at 5.8 eV.", "Light of 589 nm lies above the direct gap, so the index there is the real part of a complex one, which we haven't tested and which can change fast with the wavelength. The mean index doesn't rise from 656 nm to 486, where it is 3.32 and 2.85, so it has no Abbe number.", "The mean indices, the absorption, its onsets and the efficiency are from n and k averaged over the three principal polarisations, whose permittivities are the eigenvalues of the complex tensor. The electronic permittivity is the mean of those eigenvalues in the static limit, and so needn't be the mean index squared. At 589 nm the three polarisations have indices of 2.64, 2.64 and 4.61, and coefficients 4πk/λ of 9.9, 9.9 and 2.9 per μm. Where the polarisations differ much, a real film or powder can be far from their mean, depending on its grains' size and orientation.", "Sunlight (AM1.5G) offers 17.7 mA/cm² above the band gap of 1.87 eV, of which a film 500 nm thick on a mirror, with no reflection at its front, absorbs 17.5. With only the radiative loss of a perfect absorber with that gap, a film's efficiency would be 25.4%.", "The remaining notes are on the crystal's structure and ground state.", "Without a U, the gap in r²SCAN of a compound with moments on an open d shell can be several times too narrow."]}, "run_times": {"this_property": ["HSE06 single point with band energies (14 atoms, 45 k-points, bands at 2 k-points, spin-polarised): 2.2 min on 16 vCPUs (Intel Xeon).", "r²SCAN single point with independent-particle optics (14 atoms, 225 k-points, 155 bands, k·p interpolation between the k-points, spin-polarised): 98 s on 16 vCPUs (Intel Xeon).", "r²SCAN single point with independent-particle optics (14 atoms, 225 k-points, 1 k-point for the optics, 51 empty bands, spin-polarised): 35 s on 16 vCPUs (Intel Xeon).", "Together these used 71 vCPU-minutes."]}}